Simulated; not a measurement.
{"formula": "Ta2RuB2", "space_group": "P4/mnc", "property": "electric field gradients and quadrupole couplings", "method": {"name": "r²SCAN", "program": "dft", "known_error": "In our tests on 74 crystals, 83 quadrupole couplings of various elements lay typically 10% from the measured ones, and within 25% four times in five, though small ones can be far off."}, "notes": ["The gradients are for atoms at rest. Vzz is the tensor's principal value of largest size. A coupling is the size of eQVzz/h, for the isotope's tabulated quadrupole moment Q (Stone, IAEA, INDC(NDS)-0833, 2021).", "Spin–orbit coupling is left out, which can move the gradients at and beside Ta. In our tests it moved some heavy elements' by next to nothing, and Bi's in Bi₂Se₃ by over half."], "caution": "Some of these results are doubtful; see the notes after them.", "values": {"sites": {"Ta": {"Vzz_1e21_V_per_m2": -9.42, "asymmetry": 0.51, "isotope": "181Ta", "quadrupole_coupling_size_MHz": 722, "highest_NQR_line_MHz": 151}, "Ru": {"Vzz_1e21_V_per_m2": -4.72, "asymmetry": 0.0, "isotope": "101Ru", "quadrupole_coupling_size_MHz": 52.5, "highest_NQR_line_MHz": 15.7}, "B": {"Vzz_1e21_V_per_m2": -0.37, "asymmetry": 0.14, "Vzz_axis": "at 90° to its shortest bond (to B)", "isotope": "11B", "quadrupole_coupling_size_MHz": 0.36, "highest_NQR_line_MHz": 0.181}}}, "structure": {"cell": {"a": 5.879, "c": 6.804}, "sites": [["Ta", "8h", 0.1665, 0.3139, 0], ["Ru", "4e", 0, 0, 0.2777], ["B", "8g", 0.1132, 0.6132, 0.25]], "relaxed_in": "r²SCAN", "starting_structure": "a calculated one from the Open Quantum Materials Database"}, "ground_state": {"method": "r²SCAN", "program": "dft", "energy_above_hull_meV_per_atom": 31, "magnetic_order": "none"}, "notes_on_the_results": {"notes": ["Among the atoms of B, Vzz lies along 4 different directions.", "By Löwdin's projections, B's p orbital along the axis of Vzz holds 0.96 electrons, and the two across it 0.89 each on average. These counts move charge from anions to cations, so they compare only between sites with like neighbours, and to about 0.03 electron. In our tests an imbalance of under 0.2 electron followed the gradient poorly.", "At Ta and Ru, a coarser mesh of k-points may change the gradient by up to a quarter, or by 0.04 × 10²¹ V/m² where it is small."]}, "run_times": {"this_property": ["r²SCAN single point with electric field gradients, 2 runs (20 atoms): 8 s (360 k-points) and 13 s (768 k-points) on 16 vCPUs (Intel Xeon).", "r²SCAN single point (20 atoms, 360 k-points): 13 s on 16 vCPUs (Intel Xeon).", "Together these used 9.1 vCPU-minutes."]}}